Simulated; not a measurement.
{"formula": "Zr2NbRh5", "space_group": "Pbam", "property": "optical response and colour of a metal", "method": {"name": "r²SCAN", "program": "dft", "known_error": "In our tests on 21 metals, its reflectance near 633 nm missed the measured one by 4 percentage points in the median, but by 19 to 28 in copper, TiN and AuAl₂, and in an earlier test by 38 in VN."}, "notes": ["The spectrum is that of independent particles, without local fields or spin–orbit coupling. The free electrons' damping isn't calculated, but taken as 0.1 eV. The transitions between bands are smeared by 0.1 eV, and their lifetimes, which would smooth peaks and dips, are left out.", "A reflectance is a flat surface's at normal incidence, and the colour is that of its mirror reflection in daylight. They and ε are means over polarisations. The film is free-standing and has that mean ε, and the sunlight is AM1.5G. The sphere is far smaller than the wavelength, and a value for a range is a mean over photon energy. The dip is the lowest clear local minimum from 390 to 750 nm, and its place is only rough.", "The lowest plasmon is taken as the first energy at which ε₁ rises through zero with an ε₂ under 2, or under 5 if that zero is sharp. The strongest peak of energy loss can lie far higher. Over 8 eV ε₁ often grazes zero, so the plasmon can be many eV wide, and another zero could have counted. Its energy hasn't been tested against measurement."], "structure": {"cell": {"a": 5.569, "b": 10.864, "c": 4.254}, "sites": [["Zr", "4g", 0.1597, 0.3537, 0], ["Nb", "2b", 0, 0, 0.5], ["Rh", "2d", 0, 0.5, 0.5], ["Rh", "4g", 0.1801, 0.1031, 0], ["Rh", "4h", 0.0935, 0.7611, 0.5]], "relaxed_in": "r²SCAN", "starting_structure": "a guess, made by putting other elements into another crystal's structure, and relaxing or resizing it with learned potentials"}, "values": {"unscreened_plasma_energy_of_free_electrons_eV": 3.0, "least_unscreened_plasma_energy_over_polarisations_eV": 2.75, "polarisation_of_plasmon_and_onset": "along b", "lowest_plasmon_eV": 11.0, "interband_onset_eV": null, "reflectance_percent": {"450 nm": 52, "550 nm": 54, "633 nm": 53, "650 nm": 54}, "permittivity_at_633_nm": {"ε1": 7.3, "ε2": 25}, "dip_in_reflectance": {"wavelength_nm": 480, "reflectance_percent": 51}, "interband_ε2": {"0.5 eV": 77, "0.75 eV": 50, "1 eV": 39, "1.25 eV": 32, "1.5 eV": 28, "2 eV": 25, "3 eV": 22, "5 eV": 15}, "colour_CIELAB": {"L*": 78, "a*": 0, "b*": 2, "C*": 2}, "sunlight_absorbed_by_an_opaque_piece_percent": 43, "daylight_through_a_10_nm_film_percent": 18, "width_of_hyperbolic_range_eV": 0.0, "absorption_of_a_small_sphere_in_water_um2_per_um3": {"400 to 700 nm": 9.6, "700 to 1350 nm": 4.1}, "mean_interband_ε2_from_800_to_2500_nm": 42}, "ground_state": {"method": "r²SCAN", "program": "dft", "energy_above_hull_meV_per_atom": 0, "magnetic_order": "none"}, "notes_on_the_results": {"notes": ["The free electrons' plasma energy is 3.00 eV (2.8 along a, 3.4 along b and 2.8 along c). The plasmon is given for light polarised along b, where the crystal conducts best. That polarisation's ε₁ first rises through zero at 1.24 eV, but with an ε₂ of 32 that is too damped to count as a plasmon. The lowest zero that is sharp, or has little loss, is the plasmon at 11.00 eV.", "For light polarised along b, the ε₂ of the transitions between bands is already over 1 at 0.3 eV, the lowest energy that is looked at, so no onset is given. A clear window, in which it stays under 1 just above the plasmon, is looked for only where the plasmon lies under 5 eV.", "At 633 nm, depending on the polarisation, it reflects 56% along a, 50% along b and 55% along c, a contrast of 6 points.", "The absorption of a small sphere of it in water has no strong, clear peak between 0.5 and 5 eV, but rises to 32 μm² per μm³ by 5 eV. The sphere's plasmon needs ε₁ near −3.5 and a small ε₂.", "From 0.31 eV to 1.24 eV, ε₁ is negative for one polarisation and positive for another, and that is the widest of several such stretches. But to count as hyperbolic it has to be larger in size than ε₂ in both, and no such range is 0.05 eV wide. Within that stretch it comes nearest at 0.82 eV, where ε is 10 + 39i along a, −13 + 50i along b and 7.5 + 50i along c."]}, "run_times": {"this_property": ["r²SCAN single point with independent-particle optics (16 atoms, 240 k-points, 120-point k-mesh for the optics, 282 bands, k·p interpolation between the k-points): 6.4 min on 4 vCPUs (AMD EPYC)."]}}